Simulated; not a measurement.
{"formula": "TaOsSb", "space_group": "F-43m", "property": "effective masses", "method": {"name": "r²SCAN without spin–orbit coupling or phonons, as the bare bands' conductivity masses, averaged over each edge's carriers at 300 K", "program": "The DFT code and BoltzTraP2 26.3.1", "known_error": "We have no test on the edges of a gap that may lie between d levels, whose masses depend strongly on the functional."}, "notes": ["The distance to the next band is the least at one k-point, among the states within 0.1 eV of the edge.", "Spin–orbit coupling on its heavy atoms can change the masses markedly.", "Spin–orbit coupling splits a degenerate valence top, and in our tests on nine cubic crystals made the holes' density-of-states mass 1.8 times lighter."], "caution": "The crystal's structure or ground state is in some doubt; see the notes after the results.", "structure": {"cell": {"a": 6.193}, "sites": [["Ta", "4a", 0, 0, 0], ["Os", "4c", 0.25, 0.25, 0.25], ["Sb", "4b", 0.5, 0.5, 0.5]], "relaxed_in": "r²SCAN", "starting_structure": "a calculated one from the Alexandria database"}, "values": {"electron_mass_mₑ": 0.34, "electron_density_of_states_mass_mₑ": 0.68, "effective_density_of_conduction_states_at_300_K_per_cm3": 1.4e+19, "conduction_bottom_at": "X", "distance_to_the_next_conduction_band_eV": 1.56, "hole_mass_mₑ": 0.58, "hole_density_of_states_mass_mₑ": 2.3, "effective_density_of_valence_states_at_300_K_per_cm3": 9e+19, "valence_top_at": "L", "distance_to_the_next_valence_band_eV": 0.0}, "ground_state": {"method": "r²SCAN", "program": "dft", "energy_above_hull_meV_per_atom": 0, "magnetic_order": "none"}, "notes_on_the_results": {"notes": ["Two bands meet at the valence top, to within 5 meV.", "The remaining notes are on the crystal's structure and ground state.", "Without spin–orbit coupling, a narrow gap in r²SCAN of a compound of Sb, Te, Hg or Tl can be too wide as well as too narrow."]}, "run_times": {"this_property": ["r²SCAN single point with band energies, 6 runs (3 atoms, 7×7×7 k-mesh): from 3 s (bands at 45 k-points) to 11 s (bands at 320 k-points) on 4 vCPUs (AMD EPYC), summing to 44 s.", "BoltzTraP2, band interpolation and Boltzmann transport (3 atoms, 3 bands, 420 irreducible k-points): 35 s on 4 vCPUs (AMD EPYC).", "Together these used 5.3 vCPU-minutes."]}}